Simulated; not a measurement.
{"series": "The resistivity of Pt in place of an atom in conductors for wiring", "what_changes": "the conductor, and the site in a compound", "about": "These values are gathered from the members' own records, and the series may have further members that aren't given here. A pair of members is compared in the methods that have both. The methods disagree on it if two put it in opposite orders, each by more than any stated margin, and it's otherwise too close to tell if one is within that margin. Signs are counted likewise. A percentage is null where the mean size is within the margin. Agreement between methods doesn't show that they're right.", "quantities": [{"quantity": "the added resistivity in the dilute limit, in µΩ·cm per at.%, as a mean over directions", "methods_and_checks": ["The cold residual resistivity of a lone relaxed defect, by plane-wave PAW DFT, with no spin–orbit coupling. This method passed its lab check on elemental metals. The main method differed from the measured residual resistivities of 67 solutes and vacancies, in 12 elemental metals, by 30% on average, where our limit for passing is 35%. The 6 vacancies were off by a factor of 1.6 on average (5 too high), and the 12 solutes in cobalt by a factor of 1.6 on average (11 too low). The worst was a magnetic solute, too low by a factor of 4.9 in r²SCAN, but within a quarter in three other functionals. The main method differed from 6 less certain values, among them Ru's only two, by a factor of 2.3 on average. We found no measurement for Rh, Ir or a compound."], "members": [{"member": "Cu: Pt on the Cu site", "note": "Spin–orbit coupling, which these values lack, raises the small cell's by 16%.", "r²SCAN": 1.6, "PBEsol": 1.65, "RPBE": 1.54, "LAK": 1.59}, {"member": "CoSi2: Pt on the Co site", "r²SCAN": 2.54, "PBEsol": 2.26, "RPBE": 2.43, "LAK": 2.86}, {"member": "CoSi2: Pt on the Si site", "note": "In r²SCAN it's only metastable, since the same atoms are 0.09 eV lower as a pair: Pt on one of Co's sites, near Co on the Si site. But that pair is the higher in PBEsol and RPBE.", "r²SCAN": 28.4, "PBEsol": 27.9, "RPBE": 28.1, "LAK": 28.9}, {"member": "CuAl2: Pt on the Al site", "note": "In r²SCAN it lies 0.4 eV above two separate defects, Pt on the Cu site and Cu on the Al site, so it's probably only metastable against parting into those.", "r²SCAN": 8.27, "PBEsol": 7.5, "RPBE": 6.93, "LAK": 8.5}, {"member": "CuAl2: Pt on the Cu site", "r²SCAN": 2.22, "PBEsol": 2.04, "RPBE": 1.89, "LAK": 2.31}, {"member": "Ir: Pt on the Ir site", "note": "Spin–orbit coupling, which these values lack, raises the small cell's by 19%.", "r²SCAN": 0.685, "PBEsol": 0.646, "RPBE": 0.682, "LAK": 0.766}, {"member": "Mo: Pt on the Mo site", "r²SCAN": 6.96, "PBEsol": 6.77, "RPBE": 7.0, "LAK": 7.32}, {"member": "NiAl: Pt on the Al site", "r²SCAN": 5.99, "PBEsol": 5.93, "RPBE": 5.8, "LAK": 6.17}, {"member": "NiAl: Pt on the Ni site", "note": "Spin–orbit coupling, which these values lack, raises the small cell's by 26%.", "r²SCAN": 0.912, "PBEsol": 0.881, "RPBE": 0.826, "LAK": 0.985}, {"member": "NiSi: Pt on the Ni site", "r²SCAN": 1.91, "PBEsol": 1.85, "RPBE": 1.81, "LAK": 1.98}, {"member": "NiSi: Pt on the Si site", "note": "In r²SCAN it lies 0.2 eV above two separate defects, Pt on the Ni site and Ni on the Si site, so it's probably only metastable against parting into those.", "r²SCAN": 13.1, "PBEsol": 12.6, "RPBE": 12.7, "LAK": 13.7}, {"member": "Rh: Pt on the Rh site", "note": "Spin–orbit coupling, which these values lack, raises the small cell's by 44%.", "r²SCAN": 0.171, "PBEsol": 0.165, "RPBE": 0.179, "LAK": 0.178}, {"member": "Ru: Pt on the Ru site", "r²SCAN": 1.24, "PBEsol": 1.2, "RPBE": 1.26, "LAK": 1.29}, {"member": "RuAl: Pt on the Al site", "note": "In r²SCAN it lies 1.4 eV above two separate defects, Pt on the Ru site and Ru on the Al site, so it's probably only metastable against parting into those.", "r²SCAN": 6.91, "PBEsol": 6.95, "RPBE": 7.08, "LAK": 6.95}, {"member": "RuAl: Pt on the Ru site", "r²SCAN": 1.32, "PBEsol": 1.3, "RPBE": 1.39, "LAK": 1.37}, {"member": "TiSi2: Pt on the Si site", "r²SCAN": 32.9, "PBEsol": 33.2, "RPBE": 32.6, "LAK": 32.4}, {"member": "TiSi2: Pt on the Ti site", "r²SCAN": 37.0, "PBEsol": 36.2, "RPBE": 36.5, "LAK": 37.3}, {"member": "Al: Pt on the Al site", "r²SCAN": 3.2, "PBEsol": 2.91, "RPBE": 2.77, "LAK": 3.29}, {"member": "Co2Si: Pt on the Co site 4c (number 1)"}, {"member": "Co2Si: Pt on the Co site 4c (number 2)"}, {"member": "Co2Si: Pt on the Si site"}, {"member": "Co: Pt on the Co site"}, {"member": "Mo3Si: Pt on the Mo site", "r²SCAN": 20.7, "PBEsol": 20.4, "RPBE": 21.1, "LAK": 20.4}, {"member": "Mo3Si: Pt on the Si site", "r²SCAN": 16.4, "PBEsol": 17.1, "RPBE": 17.0, "LAK": 16.2}, {"member": "Nb: Pt on the Nb site", "r²SCAN": 2.45, "PBEsol": 2.38, "RPBE": 2.45, "LAK": 2.6}, {"member": "NbSi2: Pt on the Nb site", "r²SCAN": 80.5, "PBEsol": 80.2, "RPBE": 80.5, "LAK": 81.2}, {"member": "NbSi2: Pt on the Si site", "r²SCAN": 67.5, "PBEsol": 63.0, "RPBE": 64.5, "LAK": 68.3}, {"member": "Ni2Si: Pt on the Ni site 4c (number 1)", "r²SCAN": 4.51, "PBEsol": 4.42, "RPBE": 4.28, "LAK": 4.73}, {"member": "Ni2Si: Pt on the Ni site 4c (number 2)", "r²SCAN": 3.22, "PBEsol": 3.22, "RPBE": 3.08, "LAK": 3.32}, {"member": "Ni2Si: Pt on the Si site", "note": "In r²SCAN it lies 0.2 eV above two separate defects, Pt on the Ni site 4c (number 1) and Ni on the Si site, so it's probably only metastable against parting into those.", "r²SCAN": 23.3, "PBEsol": 23.1, "RPBE": 23.2, "LAK": 24.0}, {"member": "NiSi2: Pt on the Ni site", "note": "By our own energies silicon separates from this compound before it reaches its exact composition. Even beside silicon, Ni would occupy more than 2% of the Si sites at 400 °C in r²SCAN and RPBE, though not in PBEsol, so the real crystal may never be dilute in its defects.", "r²SCAN": 4.67, "PBEsol": 4.17, "RPBE": 3.77, "LAK": 4.73}, {"member": "NiSi2: Pt on the Si site", "note": "By our own energies silicon separates from this compound before it reaches its exact composition. Even beside silicon, Ni would occupy more than 2% of the Si sites at 400 °C in r²SCAN and RPBE, though not in PBEsol, so the real crystal may never be dilute in its defects.", "r²SCAN": 16.7, "PBEsol": 14.1, "RPBE": 13.2, "LAK": 17.8}, {"member": "RuSi (CsCl type): Pt on the Ru site", "note": "The small cell's value is 76% higher, so the large one's may not have converged. Spin–orbit coupling, which these values lack, raises the small cell's by 27%. In r²SCAN, PBEsol, RPBE and LAK the program warns that the defect's disturbance fills the supercell.", "r²SCAN": 1.61, "PBEsol": 1.5, "RPBE": 1.35, "LAK": 1.61}, {"member": "RuSi (CsCl type): Pt on the Si site", "note": "Spin–orbit coupling, which these values lack, raises the small cell's by 20%.", "r²SCAN": 34.0, "PBEsol": 34.9, "RPBE": 32.5, "LAK": 30.2}, {"member": "TaSi2: Pt on the Si site", "r²SCAN": 61.9, "PBEsol": 60.2, "RPBE": 59.1, "LAK": 60.4}, {"member": "TaSi2: Pt on the Ta site", "r²SCAN": 83.2, "PBEsol": 82.7, "RPBE": 84.1, "LAK": 83.1}, {"member": "TiSi2 (C49): Pt bound to a vacancy on the Ti site", "r²SCAN": 117.0, "PBEsol": 110.0, "RPBE": 120.0, "LAK": 119.0}, {"member": "TiSi2 (C49): Pt on the Si site 4c (number 1)", "r²SCAN": 55.9, "PBEsol": 52.7, "RPBE": 57.9, "LAK": 57.0}, {"member": "TiSi2 (C49): Pt on the Si site 4c (number 2)", "r²SCAN": 59.4, "PBEsol": 56.0, "RPBE": 62.6, "LAK": 60.7}, {"member": "W: Pt on the W site", "r²SCAN": 10.3, "PBEsol": 9.51, "RPBE": 10.3, "LAK": 13.5}, {"member": "ZrSi2: Pt bound to a vacancy on the Zr site", "r²SCAN": 75.0, "PBEsol": 72.1, "RPBE": 69.2, "LAK": 75.5}, {"member": "ZrSi2: Pt on the Si site 4c (number 1)", "note": "The small cell's value is 18% higher, so the large one's may not have converged.", "r²SCAN": 36.0, "PBEsol": 34.8, "RPBE": 35.1, "LAK": 36.9}, {"member": "ZrSi2: Pt on the Si site 4c (number 2)", "note": "The small cell's value is 16% higher, so the large one's may not have converged.", "r²SCAN": 40.9, "PBEsol": 37.3, "RPBE": 39.1, "LAK": 43.1}, {"member": "Ag: Pt on the Ag site", "note": "Spin–orbit coupling, which these values lack, raises the small cell's by 22%.", "r²SCAN": 1.05, "PBEsol": 1.09, "RPBE": 1.03, "LAK": 1.04}, {"member": "Au: Pt on the Au site", "note": "Spin–orbit coupling, which these values lack, raises the small cell's by 29%.", "r²SCAN": 0.661, "PBEsol": 0.681, "RPBE": 0.686, "LAK": 0.634}, {"member": "Ni: Pt on the Ni site"}, {"member": "Pd: Pt on the Pd site"}, {"member": "V: Pt on the V site"}]}]}